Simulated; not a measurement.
{"title": "C₃H₈(g) → CH(CH₃)₂* + H*, at two neighbouring top atoms (bare C and bare C) on otherwise H-covered 4H-SiC(000-1)", "sort": "dissociative adsorption", "process": "epitaxy on 4H-SiC from the vapour, or its doping, pretreatment or contamination", "equation": "C₃H₈(g) → CH(CH₃)₂* + H*", "surface": "H-covered 4H-SiC(000-1): the face that ends in C. Each dangling bond bears H, except at the reacting site. The site is two neighbouring top atoms (C and C), which are bare. What it costs to uncover a site isn't counted. In the equation, * marks a group on the surface.", "molecules": ["propane"], "series": [{"series": "dissociative adsorption, as the reaction changes (crystal: 4H-SiC; face: (000-1); cover of the other sites: H; at two neighbouring top atoms (bare C and bare C))", "what_changes": "the reaction", "here": "C₃H₈(g) → CH(CH₃)₂* + H*"}, {"series": "dissociative adsorption, as the face changes (reaction: C₃H₈(g) → CH(CH₃)₂* + H*; crystal: 4H-SiC; cover of the other sites: H)", "what_changes": "the face", "here": "(000-1), at two neighbouring top atoms (bare C and bare C)"}], "method": {"slab": "The slab has 8 atomic layers, and was built at the bulk's r²SCAN+rVV10 lattice constants. Its lowest two layers are held, as is the underside's ending of H. The top's reconstruction and cover were chosen, and weren't tested against others. For this record DFT relaxed all but the 36 held atoms of the slab's 118 (Si₄₈C₄₈H₂₂), in a periodic cell of 10.65 by 10.65 Å at 120° (0.98 nm²) that is 27.5 Å high.", "dft": "Plane-wave PAW DFT in our DFT code, with a cutoff of 510 eV (around which the plane waves fade out), a 2×2 mesh of k-points shifted from Γ by 0.5 and 0.5 of a step, Gaussian smearing of 0.02 eV and a dipole correction. Each gas is one molecule in a box, at the same cutoff. Structures were converged on r²SCAN+rVV10's own forces, to 0.03 eV/Å unless a doubt says otherwise, by our optimiser, in which a learned potential only chooses the next point. Each energy is then a single point with a search for lower electronic states, magnetic ones included. The values in HSE06-D3(BJ), rev-vdW-DF2 and RPBE are such single points on r²SCAN+rVV10's structures, and not those methods' own minima or saddles. RPBE has no dispersion term, so can put a state that dispersion binds, as it does a large adsorbed molecule, far too high.", "search": "Paths were searched with the potential PET-MAD (PET-MAD-S 1.6, learned from r²SCAN without spin), with D3(BJ) added. From 2 choices of reacting atoms it relaxed 293 poses with the bonds half made, tried to climb from 11 of them to saddles, and drove the bonds from 30 other starts, and found 36 paths, repeats included. 3 of the lowest paths were then tried in DFT. The record gives one that runs downhill from the gas if there is one, and otherwise the lowest, preferring those without side reactions. Each saddle has a negative curvature in DFT, and was followed down on both sides. A lower path, or another reaction altogether, may exist. Any barrier between the gas and the path's start wasn't searched for in DFT.", "zero_point_terms": "They are harmonic, from the vibrations of 18 atoms at and around the reacting bonds, with all the others held. Each is for r²SCAN+rVV10's own states, and needn't suit a method whose value is between others.", "warnings": "The optimiser's points go through the program's interface for dynamics, which can warn of a trajectory's energy whenever the search jumps to an unrelated structure. A real change of electronic state at a given structure shows against its single point, and is then listed as a doubt."}, "known_errors": ["This sort of step missed our check against measurements. Against 3 measured activation energies of hydrides' and HCl's sticking on Si(001) and Ge(001), with zero-point terms added and the lowest of our mechanisms for each, r²SCAN+rVV10 was off by 0.33 eV on average (98% of their mean size), and too low in each. On the same structures the error was 0.26 eV (77%) in HSE06-D3(BJ), 0.21 eV (62%) in rev-vdW-DF2, 0.19 eV (57%) in RPBE. An apparent activation energy of sticking is only a rough measure of the saddle's energy from the gas.", "In 94 random steps of this kind, a second search with two to four times the tries found a path more than 0.1 eV lower, or one with no barrier, in 6, where barriers averaged 1.0 eV. Six slower ones hadn't ended, and neither search can find a mechanism that wasn't among its routes.", "On our structures, mostly of non-metals, VASP's single points repeated 133 of r²SCAN+rVV10's barriers to 0.008 eV on average (1% of their mean size), and 159 reaction energies to 0.012 eV (1%). A finer k-mesh moved such values by under 0.01 eV on average (under 1%), and by 0.17 eV at most.", "Energies are electronic ones, extrapolated to no smearing, with no zero-point, thermal or entropy terms and no spin–orbit coupling. They hold for this slab and coverage, and the slab's size wasn't varied for this case."], "doubts": ["Some of these results are doubtful; see the notes after them."], "reacting_bonds": {"site_and_mechanism": "CH(CH₃)₂ goes to a surface C atom and H to the other", "bonds_to_form": ["C119–C1", "H128–C6"], "bonds_to_break": ["C119–H128"]}, "outcome": "One saddle was found on the path.", "values": [{"quantity": "barrier, for a part of the step", "definition": "The energy of the saddle less that of the path's start.", "eV": {"r²SCAN+rVV10": 0.44, "HSE06-D3(BJ)": 0.48, "rev-vdW-DF2": 0.37, "RPBE": 0.56}, "agreement": "The slab's 3 methods with dispersion span 0.11 eV, or 25% of r²SCAN+rVV10's value.", "zero_point_term_to_add_eV": {"r²SCAN+rVV10": -0.17}}, {"quantity": "saddle's energy from the gas, for a part of the step", "definition": "The energy of the saddle less that of the reactants apart. It's negative where the saddle lies below the gas's level.", "eV": {"r²SCAN+rVV10": 0.13, "HSE06-D3(BJ)": 0.08, "rev-vdW-DF2": 0.06, "RPBE": 0.74}, "agreement": "The slab's 3 methods with dispersion agree on the sign, and span 0.07 eV, or 54% of r²SCAN+rVV10's value. RPBE, without dispersion, has the same sign as r²SCAN+rVV10.", "zero_point_term_to_add_eV": {"r²SCAN+rVV10": -0.15}}, {"quantity": "reverse barrier, for a part of the step", "definition": "The energy of the saddle less that of the path's end.", "eV": {"r²SCAN+rVV10": 3.04, "HSE06-D3(BJ)": 3.31, "rev-vdW-DF2": 3.14, "RPBE": 2.69}, "agreement": "The slab's 3 methods with dispersion span 0.27 eV, or 9% of r²SCAN+rVV10's value.", "zero_point_term_to_add_eV": {"r²SCAN+rVV10": -0.26}}, {"quantity": "largest rise", "definition": "Each method's own largest rise from one state to a later one, between the reactants and the products, among the states that it calculated. In r²SCAN+rVV10 it's from the path's start to the saddle.", "eV": {"r²SCAN+rVV10": 0.44, "HSE06-D3(BJ)": 0.48, "rev-vdW-DF2": 0.37, "RPBE": 0.74}, "agreement": "The slab's 3 methods with dispersion span 0.11 eV, or 25% of r²SCAN+rVV10's value.", "zero_point_term_to_add_eV": {"r²SCAN+rVV10": -0.17}}, {"quantity": "adsorption energy", "definition": "The energy of the path's start less that of the reactants apart. It's negative where the gas binds, before it reacts. Only places near the reacting sites were searched.", "eV": {"r²SCAN+rVV10": -0.32, "HSE06-D3(BJ)": -0.4, "rev-vdW-DF2": -0.31, "RPBE": 0.18}, "agreement": "The slab's 3 methods with dispersion agree on the sign, and span 0.09 eV, or 28% of r²SCAN+rVV10's value. RPBE, without dispersion, has the opposite sign to r²SCAN+rVV10.", "zero_point_term_to_add_eV": {"r²SCAN+rVV10": 0.02}}, {"quantity": "reaction energy", "definition": "The energy of the path's end less that of the reactants apart. It's negative where the step releases energy. The product is the minimum in which this path ends, and may not be the lowest.", "eV": {"r²SCAN+rVV10": -2.92, "HSE06-D3(BJ)": -3.23, "rev-vdW-DF2": -3.08, "RPBE": -1.95}, "agreement": "The slab's 3 methods with dispersion agree on the sign, and span 0.31 eV, or 11% of r²SCAN+rVV10's value. RPBE, without dispersion, has the same sign as r²SCAN+rVV10.", "zero_point_term_to_add_eV": {"r²SCAN+rVV10": 0.11}}], "notes": ["Where two minima follow each other on the path, the saddle between them wasn't located. They can differ in conformation or in bonding.", "No rate is given, since the barrier or the vibrations that were calculated don't support one."], "states": {"about": "All of these are r²SCAN+rVV10's, unless a key names another method. An atom's number is its place in the cell, and a bonded neighbour is any atom within about 1.3 times the sum of the covalent radii, which at a saddle can be a mere contact. Energies count from the surface before the step, with any arriving gas far away. An imaginary wavenumber is from DFT's curvature along a direction that the optimiser's model gave, so its size is a lower limit. Atoms' moments are Hirshfeld's. A slab's gap and edges are those of the whole thin slab at its k-points, surface states and underside included, so they aren't the material's own. Those points omit Γ, so they can overstate even the slab's gap, and serve only to compare states. Where a molecule has no bound empty level, its LUMO is a state of its box. The dipole is the whole cell's, and is positive where its positive end is on top.", "in_order": [{"state": "the surface before the step", "is": "a minimum", "bonded_neighbours_Å": {"C1": "Si16 1.84, Si23 1.84, Si13 1.84", "C6": "Si16 1.84, Si20 1.84, Si17 1.84"}, "bader_charges_e": {"C1": -2.32, "C6": -2.32}, "moments_muB": {"cell": 2.0, "C1": 0.59, "C6": 0.59, "Si16": 0.11}, "gap_eV": {"r²SCAN+rVV10": 1.25, "HSE06-D3(BJ)": 1.88}, "band_edges_from_the_vacuum_eV": {"r²SCAN+rVV10": {"highest_filled": -4.38, "lowest_empty": -3.13}, "HSE06-D3(BJ)": {"highest_filled": -4.73, "lowest_empty": -2.85}}, "dipole_e_Å": 1.0}, {"state": "the arriving gas", "is": "a molecule of C₃H₈", "lengths_Å": {"C119–H128": 1.09}, "bonded_neighbours_Å": {"C119": "H128 1.09, H129 1.09, C124 1.52, C120 1.52", "H128": "C119 1.09"}, "bader_charges_e": {"C119": 0.09, "H128": -0.03}, "homo_lumo_gap_eV": {"r²SCAN+rVV10": 7.92, "HSE06-D3(BJ)": 8.3}}, {"state": "the path's start", "is": "a minimum", "energy_eV": -0.32, "lengths_Å": {"C119–C1": 3.9, "H128–C6": 3.03, "C119–H128": 1.1}, "bonded_neighbours_Å": {"C1": "Si16 1.84, Si23 1.84, Si13 1.84", "C6": "Si16 1.84, Si20 1.84, Si17 1.84", "C119": "H129 1.09, H128 1.10, C124 1.52, C120 1.52", "H128": "C119 1.10"}, "bader_charges_e": {"C1": -2.32, "C6": -2.31, "C119": 0.08, "H128": -0.01, "sum over the atoms from the gas": -0.01}, "moments_muB": {"cell": 2.0, "C1": 0.58, "C6": 0.58}, "gap_eV": {"r²SCAN+rVV10": 1.25, "HSE06-D3(BJ)": 1.9}, "dipole_e_Å": 0.98}, {"state": "the saddle", "is": "a saddle", "energy_eV": 0.13, "lengths_Å": {"C119–C1": 3.99, "H128–C6": 1.36, "C119–H128": 1.36}, "angles_deg": {"H128–C119–C1": 53, "C119–H128–C6": 175}, "imaginary_wavenumber_per_cm": 1455, "bonded_neighbours_Å": {"C1": "Si23 1.84, Si13 1.84, Si16 1.84", "C6": "H128 1.36, Si16 1.86, Si20 1.86, Si17 1.86", "C119": "H129 1.09, H128 1.36, C124 1.50, C120 1.50", "H128": "C119 1.36, C6 1.36"}, "bader_charges_e": {"C1": -2.32, "C6": -2.33, "C119": -0.04, "H128": 0.15, "sum over the atoms from the gas": 0.11}, "moments_muB": {"cell": -2.0, "C1": -0.58, "C119": -0.35, "C6": -0.3}, "gap_eV": {"r²SCAN+rVV10": 1.1, "HSE06-D3(BJ)": 1.8}, "dipole_e_Å": 1.12}, {"state": "intermediate 1", "is": "a minimum", "energy_eV": -0.33, "lengths_Å": {"C119–C1": 4.48, "H128–C6": 1.1, "C119–H128": 2.37}, "bonded_neighbours_Å": {"C1": "Si13 1.84, Si23 1.84, Si16 1.84", "C6": "H128 1.10, Si16 1.87, Si20 1.87, Si17 1.87", "C119": "H129 1.08, C120 1.48, C124 1.48", "H128": "C6 1.10"}, "bader_charges_e": {"C1": -2.32, "C6": -2.22, "C119": -0.04, "H128": 0.03, "sum over the atoms from the gas": 0.03}, "moments_muB": {"cell": 0.0, "C119": -0.64, "C1": 0.59}, "gap_eV": {"r²SCAN+rVV10": 1.28, "HSE06-D3(BJ)": 1.92}, "dipole_e_Å": 1.11}, {"state": "the path's end", "is": "a minimum", "energy_eV": -2.92, "lengths_Å": {"C119–C1": 1.6, "H128–C6": 1.1, "C119–H128": 3.38}, "bonded_neighbours_Å": {"C1": "C119 1.60, Si16 1.90, Si13 1.90, Si23 1.91", "C6": "H128 1.10, Si20 1.87, Si16 1.87, Si17 1.88", "C119": "H129 1.10, C120 1.53, C124 1.54, C1 1.60", "H128": "C6 1.10"}, "bader_charges_e": {"C1": -2.15, "C6": -2.19, "C119": 0.09, "H128": 0.0, "sum over the atoms from the gas": -0.01}, "gap_eV": {"r²SCAN+rVV10": 3.22, "HSE06-D3(BJ)": 3.8}, "dipole_e_Å": 1.1}]}, "structures": {"about": "Positions in Å of the reacting groups and the atoms that hold them, with the vacuum along +z. The slab is periodic in its plane, so two bonded atoms may be printed a cell apart. The minima and saddles are r²SCAN+rVV10's.", "the path's start": "C1 3.55 0.00 15.49; C6 3.55 3.08 15.49; Si13 1.76 0.00 15.05; Si16 4.45 1.54 15.06; Si17 1.76 3.07 15.06; Si20 4.45 4.63 15.05; Si23 4.45 -1.55 15.05; C119 3.16 1.84 18.91; C120 4.64 2.17 19.12; H121 5.26 1.28 19.06; H122 4.98 2.87 18.36; H123 4.80 2.63 20.10; C124 2.29 3.09 18.98; H125 2.38 3.57 19.96; H126 2.61 3.81 18.23; H127 1.24 2.86 18.81; H128 3.04 1.36 17.94; H129 2.84 1.11 19.66", "the saddle": "C1 3.55 0.00 15.49; C6 3.55 3.08 15.61; Si13 1.76 0.00 15.05; Si16 4.44 1.55 15.05; Si17 1.78 3.08 15.05; Si20 4.44 4.61 15.06; Si23 4.45 -1.55 15.05; C119 3.54 2.81 18.32; C120 4.82 3.41 18.85; H121 5.70 2.97 18.39; H122 4.84 4.49 18.67; H123 4.90 3.26 19.93; C124 2.29 3.44 18.85; H125 2.21 3.30 19.94; H126 2.27 4.51 18.67; H127 1.39 3.01 18.41; H128 3.55 3.01 16.97; H129 3.53 1.72 18.34", "the path's end": "C1 3.55 0.00 15.80; C6 3.54 3.09 15.65; Si13 1.78 0.00 15.09; Si16 4.43 1.53 15.11; Si17 1.77 3.08 15.03; Si20 4.44 4.61 15.04; Si23 4.43 -1.53 15.07; C119 3.53 -0.19 17.39; C120 4.77 0.26 18.16; H121 5.71 -0.10 17.74; H122 4.82 1.36 18.21; H123 4.70 -0.10 19.19; C124 2.35 0.42 18.17; H125 2.47 0.15 19.22; H126 2.36 1.51 18.10; H127 1.38 0.06 17.85; H128 3.52 3.12 16.75; H129 3.44 -1.27 17.56"}, "notes_on_the_results": {"doubts": ["Another proposed path, which might be lower, came to nothing in DFT. The path has a hump, at which no saddle was found.", "The total spin changes between the saddle and intermediate 1. The crossing between the spin states wasn't calculated, and may lie higher or slow the step."]}, "run_times": ["relaxations with the learned potential PET-MAD and D3(BJ) (118 atoms): 44 s on 8 vCPUs (AMD EPYC).", "r²SCAN+rVV10 relaxation in our DFT code, with the learned potential PET-MAD choosing the steps, 10 runs (118 to 129 atoms): 51 to 593 s each on 16 vCPUs (AMD EPYC, Intel Xeon).", "r²SCAN+rVV10 single point in our DFT code, with a search for lower electronic states, 14 runs (118 to 129 atoms): 113 to 289 s each on 16 vCPUs (AMD EPYC, Intel Xeon, Intel Xeon 6975P-C).", "search for the step's paths with the learned potential PET-MAD and D3(BJ), 2 runs (129 atoms): 1,419 to 5,386 s each on 16 vCPUs (AMD EPYC, Intel Xeon).", "r²SCAN+rVV10 relaxation of a molecule in our DFT code, with the learned potential PET-MAD choosing the steps (11 atoms): 15 s on 8 vCPUs (AMD EPYC).", "r²SCAN+rVV10 single point of a molecule in our DFT code, with a search for lower electronic states (11 atoms): 20 s on 8 vCPUs (AMD EPYC).", "r²SCAN+rVV10 search for saddles and their ends in our DFT code, with the learned potential PET-MAD choosing the steps, 2 runs (129 atoms): 7,962 to 22,756 s each on 16 vCPUs (AMD EPYC, Intel Xeon).", "search for the lowest product with the learned potential PET-MAD and D3(BJ) (129 atoms): 266 s on 16 vCPUs (Intel Xeon).", "rev-vdW-DF2 single point of a molecule in our DFT code, with a search for lower electronic states (11 atoms): 13 s on 8 vCPUs (AMD EPYC).", "RPBE single point of a molecule in our DFT code, with a search for lower electronic states (11 atoms): 7 s on 8 vCPUs (AMD EPYC).", "HSE06-D3(BJ) single point of a molecule in our DFT code, with a search for lower electronic states (11 atoms): 15 s on 8 vCPUs (AMD EPYC).", "ωB97M-V single point of a molecule in our DFT code, with a search for lower electronic states (11 atoms): 43 s on 8 vCPUs (AMD EPYC).", "rev-vdW-DF2 single point in our DFT code, with a search for lower electronic states, 3 runs (118 to 129 atoms): 77 to 800 s each on 16 vCPUs (AMD EPYC, Intel Xeon).", "RPBE single point in our DFT code, with a search for lower electronic states, 3 runs (118 to 129 atoms): 70 to 187 s each on 16 vCPUs (AMD EPYC, Intel Xeon).", "HSE06-D3(BJ) single point in our DFT code, with a search for lower electronic states (118 atoms): 18 s on one H100.", "ωB97M-V single point in our DFT code, with a search for lower electronic states (118 atoms): 39 s on one H200.", "HSE06-D3(BJ) single point in our DFT code, with a search for lower electronic states, 2 runs (129 atoms): 435 to 820 s each on 16 vCPUs (Intel Xeon).", "ωB97M-V single point in our DFT code, with a search for lower electronic states, 2 runs (129 atoms): 1,372 to 2,366 s each on 16 vCPUs (AMD EPYC, Intel Xeon).", "r²SCAN+rVV10 force constants by finite differences in our DFT code, 7 runs (118 to 129 atoms): 555 to 5,143 s each on 16 vCPUs (AMD EPYC, Intel Xeon).", "r²SCAN+rVV10 force constants by finite differences in our DFT code (11 atoms): 126 s on 8 vCPUs (AMD EPYC).", "rev-vdW-DF2 single points on 4 structures in our DFT code, with a search for lower electronic states (129 atoms): 794 s on 16 vCPUs (Intel Xeon).", "RPBE single points on 4 structures in our DFT code, with a search for lower electronic states (129 atoms): 568 s on 16 vCPUs (Intel Xeon).", "HSE06-D3(BJ) single points on 4 structures in our DFT code, with a search for lower electronic states (129 atoms): 63 s on one H100."]}